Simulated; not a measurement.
{"material": "amorphous Si₁₇Te₅₆Se₂₇", "family": "infrared chalcogenide glasses", "design": {"base": "Te", "second": "Se", "second_percent": 27, "third": "Si", "third_percent": 17, "fourth": null, "fourth_percent": 0}, "nominal_atomic_percent": {"Se": 27.0, "Si": 17.0, "Te": 56.0}, "method": "One cell of this glass, which learned potentials quenched from the melt and DFT then relaxed. One cell's values scatter about the glass's. The melts were cooled under a load, which was chosen to bring six trial glasses near their measured densities. So fast a quench leaves more disorder than a real glass has, and the composition may really crystallise or unmix. VASP then calculated the cells in r²SCAN+rVV10 at one k-point, without spin. A cell counts as relaxed if no force is over 0.15 eV/Å. A learned potential proposes how the ions follow a strain or a field, and directions in which it slides are pinned. That can leave one cell's modulus a fifth too high. The moduli are Voigt's averages, an upper bound. Neighbours are counted within 0.4 Å of the sum of their covalent radii but not across four-membered rings, and their means are over the atoms. The mean bond length averages each kind of bond's median. The formation energy is from the elements' crystals and molecules, whose runs had their own cutoff and k-meshes, with no correction. The electrons' responses are plain r²SCAN's. The spectrum is of independent electrons on a finer mesh, with the empty bands raised by HSE06's shift. Tauc's line is fitted where α is 100,000 to 400,000 per cm. The index is at 1550 nm, from that spectrum alone. The index leaves out the defects' absorption, below the Tauc gap or under 0.25 eV in r²SCAN. A nearly gapless cell's index can be a fifth from the others'.", "check_against_measurements": {"summary": "Against measurements on chalcogenide films and glasses, this method's mean error, and its root-mean-square error in a change, were: density 3% low and 4% (32 cases, and 1 with no value); Young's modulus 14% low and 20% (32 cases); index 7% high and 11% (18 cases); dielectric constant κ 4% high and 24% (8 cases, and 2 with no value); Tauc gap 22% low and 29% (27 cases). Over amorphous materials of all sorts, they were 1% high and 2% for 50 bond lengths, and 1% high and 13% for 53 coordination numbers. Between like materials the Tauc gap did no better than predicting no change. There were too few cases to judge dielectric constant κ. No formation energy or thermal conductivity was compared.", "properties": {"density": {"bar": "met", "least_change_taken_as_resolved": "10%"}, "Young's modulus": {"bar": "missed, with an error in a change of 20%, against a bar of 13% and 44% for predicting no change", "least_change_taken_as_resolved": "22%"}, "refractive index": {"bar": "missed, with an error in a change of 11%, against a bar of 3.5% and 22% for predicting no change", "least_change_taken_as_resolved": "13%"}, "mean bond length": {"bar": "missed, with an error in a change of 2.7% among films, against a bar of 2% and 22% for predicting no change", "least_change_taken_as_resolved": "4%"}, "mean coordination number": {"bar": "missed, with an error in a change of 13% (15% among films), against a bar of 10% and 69% for predicting no change", "least_change_taken_as_resolved": "17%"}}, "failed": {"Tauc gap, between like materials": "an error in a change of 29%, against a bar of 9% and 24% for predicting no change"}}, "atoms_in_the_cell": {"Se": 27, "Si": 17, "Te": 56}, "density_g_per_cm3": 4.737, "youngs_modulus_gpa": 17.592, "mean_coordination": 2.44, "mean_bond_length_angstrom": 2.551, "formation_energy_ev_per_atom": -0.087, "refractive_index": 3.652, "tauc_gap_ev": 0.809, "bulk_modulus_gpa": 15.962, "shear_modulus_gpa": 6.682, "hse06_gap_between_levels_at_gamma_ev": 0.256, "failures": ["It gave no response to a field. Its gap in r²SCAN is under 0.25 eV, which is too narrow for a finite field."], "structure_from_the_learned_potential": {"cubic_cell_side_angstrom": 15.079, "positions_angstrom": {"Se": [[1.563, 11.781, 11.954], [0.443, 5.627, 4.433], [13.373, 1.017, 1.7], [14.129, 13.455, 14.004], [2.458, 3.026, 10.308], [3.962, 14.183, 7.701], [13.786, 8.32, 2.297], [3.702, 2.847, 6.718], [10.029, 1.779, 4.842], [5.643, 14.133, 1.726], [13.674, 4.838, 1.175], [7.093, 2.119, 2.961], [3.536, 0.829, 4.242], [2.035, 13.257, 2.298], [6.827, 0.381, 6.289], [10.308, 3.203, 1.212], [4.207, 5.726, 8.853], [4.683, 10.564, 1.189], [1.214, 10.203, 0.279], [4.892, 12.21, 4.568], [1.962, 6.711, 1.192], [0.104, 14.774, 10.519], [1.51, 3.057, 1.934], [13.136, 11.799, 10.672], [9.929, 14.822, 1.729], [1.909, 9.732, 3.67], [12.091, 11.139, 1.202]], "Si": [[0.932, 8.64, 1.917], [11.513, 7.26, 6.396], [4.22, 3.421, 8.864], [0.616, 5.143, 2.201], [14.584, 2.764, 0.804], [14.686, 12.965, 11.817], [9.333, 1.726, 2.67], [13.773, 7.082, 4.225], [2.294, 5.31, 10.084], [2.56, 11.064, 1.916], [8.018, 3.26, 8.692], [11.306, 1.203, 0.643], [7.788, 2.133, 5.161], [12.375, 11.997, 14.277], [4.013, 13.898, 3.294], [4.566, 0.751, 6.327], [5.905, 11.998, 2.502]], "Te": [[15.005, 2.155, 13.463], [11.041, 0.71, 13.253], [2.569, 9.994, 7.209], [4.471, 8.503, 12.806], [12.592, 10.044, 12.547], [11.5, 5.641, 8.352], [6.433, 9.089, 9.14], [4.634, 14.168, 11.59], [7.381, 1.419, 13.775], [9.663, 8.946, 6.731], [13.091, 12.837, 3.371], [8.464, 5.509, 9.807], [6.852, 13.779, 13.187], [7.258, 11.461, 7.982], [9.062, 12.83, 4.911], [13.703, 8.535, 6.274], [0.734, 11.913, 7.998], [11.385, 11.335, 4.978], [12.258, 13.62, 7.646], [7.341, 5.56, 2.784], [1.449, 14.104, 6.54], [7.553, 4.29, 6.442], [14.156, 4.482, 12.358], [7.514, 8.226, 3.402], [3.54, 9.255, 9.817], [6.336, 8.185, 6.173], [8.57, 14.791, 10.336], [0.624, 8.806, 9.867], [0.106, 7.985, 12.445], [4.864, 4.841, 3.949], [8.921, 9.784, 12.812], [2.696, 13.535, 13.443], [14.882, 3.074, 8.326], [12.707, 3.644, 6.802], [9.361, 12.153, 9.641], [8.357, 11.389, 2.523], [6.091, 2.169, 9.903], [7.828, 9.089, 0.258], [6.292, 6.077, 11.607], [10.456, 6.526, 12.338], [11.473, 6.016, 4.176], [13.684, 14.745, 5.535], [11.42, 3.907, 12.055], [12.829, 0.373, 9.643], [5.116, 4.331, 0.081], [10.642, 9.08, 9.297], [11.871, 7.575, 14.463], [4.047, 7.232, 4.919], [9.943, 7.747, 1.527], [2.265, 6.085, 12.508], [7.447, 5.316, 13.981], [6.306, 10.54, 12.188], [10.26, 13.103, 13.371], [9.807, 1.467, 8.491], [0.28, 5.895, 8.697], [4.69, 2.123, 13.592]]}}, "structure_relaxed_by_dft": {"cubic_cell_side_angstrom": 15.066, "positions_angstrom": {"Se": [[1.737, 11.771, 11.971], [0.32, 5.576, 4.577], [13.374, 0.992, 1.816], [14.227, 13.312, 14.01], [2.546, 2.994, 10.405], [3.911, 14.098, 7.762], [13.654, 8.272, 2.419], [3.854, 2.827, 6.836], [10.081, 1.588, 4.961], [5.597, 14.085, 1.631], [13.6, 4.818, 1.284], [7.129, 1.909, 3.108], [3.704, 0.83, 4.321], [2.018, 13.326, 2.3], [6.908, 0.424, 6.6], [10.277, 3.124, 1.339], [4.063, 5.793, 8.848], [4.546, 10.523, 1.137], [1.07, 10.2, 0.349], [4.908, 12.177, 4.508], [1.873, 6.744, 1.353], [0.186, 14.794, 10.571], [1.477, 3.076, 2.092], [13.248, 11.79, 10.621], [9.986, 14.709, 1.747], [1.787, 9.852, 3.732], [12.096, 10.925, 1.069]], "Si": [[0.806, 8.669, 2.025], [11.282, 7.374, 6.409], [4.26, 3.503, 8.953], [0.538, 5.14, 2.336], [14.552, 2.757, 0.952], [14.817, 12.899, 11.803], [9.373, 1.583, 2.782], [13.657, 7.034, 4.343], [2.227, 5.266, 10.178], [2.467, 11.115, 1.924], [8.188, 3.537, 8.601], [11.33, 1.16, 0.702], [7.857, 2.047, 5.283], [12.426, 11.922, 14.187], [4.04, 13.901, 3.282], [4.626, 0.676, 6.471], [5.843, 11.947, 2.403]], "Te": [[14.995, 2.132, 13.62], [11.221, 0.732, 13.27], [2.526, 10.048, 7.066], [4.675, 8.213, 12.542], [12.611, 9.972, 12.428], [11.504, 6.007, 8.609], [6.442, 9.31, 8.987], [4.996, 14.053, 11.026], [7.366, 1.184, 13.744], [9.444, 9.047, 6.743], [13.071, 12.627, 3.156], [8.782, 5.832, 9.57], [6.792, 13.599, 13.106], [7.28, 11.75, 7.947], [8.939, 12.812, 4.737], [13.526, 8.536, 6.367], [0.542, 11.856, 7.764], [11.264, 11.327, 4.808], [12.237, 13.495, 7.432], [7.226, 5.351, 2.759], [1.271, 14.197, 6.505], [7.653, 4.362, 6.3], [14.435, 4.573, 12.515], [7.32, 8.06, 3.23], [3.534, 9.359, 9.59], [6.103, 8.314, 6.123], [8.545, 14.962, 10.41], [0.607, 8.788, 9.784], [0.167, 8.159, 12.419], [4.707, 4.817, 3.947], [9.037, 9.555, 12.785], [2.826, 13.98, 12.72], [14.403, 2.944, 8.712], [12.481, 3.808, 7.022], [9.378, 12.39, 9.631], [8.263, 11.255, 2.401], [6.337, 2.756, 10.178], [7.769, 8.922, 0.192], [6.014, 5.849, 11.66], [10.439, 6.421, 12.424], [11.339, 5.957, 4.299], [13.683, 14.644, 5.345], [11.848, 4.03, 11.651], [12.854, 0.114, 9.6], [5.182, 4.032, 0.213], [10.7, 9.281, 9.185], [11.862, 7.649, 14.459], [3.957, 7.332, 4.587], [9.811, 7.646, 1.59], [2.322, 6.155, 12.578], [7.385, 5.163, 13.944], [6.575, 10.412, 11.986], [10.347, 13.179, 13.439], [9.927, 1.665, 8.664], [0.152, 5.796, 8.869], [4.703, 1.999, 13.492]]}}, "run_times": ["melt and quench on a learned NEP in LAMMPS, and an anneal on PET-MAD-S 1.6, 6 runs (100 atoms): 950 to 992 s each on 4 vCPUs (AMD EPYC, Intel Xeon).", "r²SCAN+rVV10 relaxation in VASP, 6 runs (100 atoms): 399 to 1,802 s each on 16 vCPUs (AMD EPYC, Intel Xeon).", "r²SCAN response to a field in VASP (100 atoms): 7,411 s on 16 vCPUs (AMD EPYC).", "r²SCAN+rVV10 force constants in VASP (100 atoms): 712 s on 16 vCPUs (AMD EPYC).", "r²SCAN+rVV10 elastic constants in VASP, 6 runs (100 atoms): 822 to 1,998 s each on 16 vCPUs (AMD EPYC, Intel Xeon).", "HSE06 levels in VASP, 4 runs (100 atoms): 154 to 464 s each on 16 vCPUs (AMD EPYC, Intel Xeon).", "r²SCAN optical spectrum in VASP, 4 runs (100 atoms): 406 to 1,282 s each on 16 vCPUs (AMD EPYC).", "r²SCAN response to a field in VASP, with no result, 3 runs: 55 to 5,116 s each on 16 vCPUs (AMD EPYC)."]}